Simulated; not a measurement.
{"formula": "Mg4NF5", "space_group": "C2/m", "property": "lattice thermal conductivity", "of": {"temperature_K": 600}, "method": {"name": "the phonons' Boltzmann equation with three-phonon, four-phonon and isotope scattering, and wave-like tunnelling between branches, on forces from r²SCAN", "program": "The DFT code, phono3py 4.13 and FourPhonon 1.3, with our own scripts for the force constants", "known_error": "In our tests near 300 K, some in PBEsol, crystals that were too anharmonic for this method or had imaginary modes came out at 0.3 to 4 times the measured value."}, "notes": ["The crystal is taken as perfectly ordered, and any mixing of its elements on one kind of site, as in a solid solution, would usually lower the conductivity, and greatly if their masses differ widely.", "An element's sites are numbered in the order in which the structure lists them.", "Wavevectors q are in the reciprocal axes of the conventional cell.", "The remaining notes are on the crystal's structure and ground state.", "The gap of a halide in r²SCAN is typically 25 to 35% too narrow, by our tests."], "caution": "Some of these results are doubtful; see the notes after them.", "values": {"conductivity_W_per_m_K": null}, "structure": {"cell": {"a": 12.768, "b": 3.092, "c": 5.915, "beta": 106.16}, "sites": [["Mg", "4i", 0.1694, 0, 0.1277], ["Mg", "4i", 0.4976, 0, 0.2349], ["N", "2a", 0, 0, 0], ["F", "2c", 0, 0, 0.5], ["F", "4i", 0.3259, 0, 0.1243], ["F", "4i", 0.3325, 0, 0.668]], "relaxed_in": "r²SCAN", "starting_structure": "a calculated one from the Alexandria database"}, "ground_state": {"method": "r²SCAN", "program": "dft", "energy_above_hull_meV_per_atom": 93, "magnetic_order": "none"}, "notes_on_the_results": {"notes": ["The conductivity isn't settled, since at 600 K the calculated widths of its phonons are on average 16.2% of their frequencies, counting none as over 100%, and we trust this perturbation theory only up to 8%. Without four-phonon scattering, whose calculated rates are unsure once they are so high, the mean width would be 8.3%. The fitted force constants give no imaginary phonon.", "The solution itself came to 1.63 W/(m K), as a mean over directions. That and the figures below may be far off, and count as no values. In our tests, crystals that were too anharmonic mostly came out at 0.4 to 0.9 times their measured conductivities, but CuI at 4 times. The force constants were fitted to the forces in 142 randomly displaced supercells, with Born charges found by perturbation theory with r²SCAN.", "By direction, the solution came to 1.44 W/(m K) along a, 2.33 along b and 1.18 along c, and its principal values are 1.09, 1.46 and 2.33. The lowest lies 13° from the normal to a and b.", "The heat capacity is 3.48 MJ/(m³ K). In displacements as large as classical thermal motion's, the cubic forces are 23% of the harmonic ones. The strongest bonds set that figure, which says little of a loosely held atom. Over all the modes, most of which carry little heat, the phonons' widths are on average 16.2% of their frequencies, and would be 8.3% without four-phonon scattering. Four-phonon collisions make 34% of the scattering of those that carry the heat.", "Half of the heat is carried by phonons below 148 cm⁻¹, and nine tenths below 573, in a spectrum that reaches 706. Half is carried by free paths of over 0.75 nm, in modes that hold 5.3% of the heat capacity. Half is carried by phonons that are faster than 2.7 km/s, and half by those that live longer than 0.27 ps. These medians follow whichever modes still carry the heat, so more scattering can raise them. Those figures are of the mean over directions. In the worst one, half of the heat is carried by modes that hold 1.2% of the heat capacity, and the carriers' velocities have a median component that way of 1.8 km/s, and their lifetimes a median of 0.32 ps. In the best, those are 3.5%, 2.7 km/s and 0.26 ps.", "By frequency, in steps of 100 cm⁻¹ from zero, the shares of the heat are 36, 24, 11, 10, 7, 6 and 7%. By branch, counted from the lowest at each wavevector, the first 6 carry 15, 24, 5, 9, 5 and 3%, and the other 24 together 40%.", "These are the 8 modes with the largest shares of the heat on this mesh of 918 wavevectors, each with its number of equivalent wavevectors, its frequency, speed and lifetime, and their joint share: branch 2 at q = (0, 0, 1/9), ×2, 17 cm⁻¹, 2.6 km/s, 23 ps, 2.5%; branch 2 at q = (0, 1/17, 0), ×2, 30 cm⁻¹, 4.7 km/s, 6.3 ps, 2.2%; branch 1 at q = (1/3, 0, 0), ×2, 23 cm⁻¹, 2.7 km/s, 9.5 ps, 1.5%; branch 2 at q = (0, 2/17, 1/9), ×4, 61 cm⁻¹, 4.5 km/s, 2.9 ps, 1.4%; branch 2 at q = (0, 2/17, 0), ×2, 59 cm⁻¹, 4.7 km/s, 4.8 ps, 1.4%; branch 2 at q = (0, 1/17, 1/9), ×4, 40 cm⁻¹, 5.2 km/s, 1.6 ps, 1.2%; branch 2 at q = (0, 1/17, 2/9), ×4, 55 cm⁻¹, 6.5 km/s, 0.79 ps, 0.8%; branch 2 at q = (0, 3/17, 1/9), ×4, 90 cm⁻¹, 4.5 km/s, 1.6 ps, 0.8%. The modes nearest Γ also stand for the longer waves that the mesh misses, so their shares, and those of the lowest frequencies, depend on the mesh. The four-phonon rates are sampled at random, so the lifetime and share of a mode that is scattered mostly that way can be far off.", "It would be 48% higher without four-phonon scattering, the same with one isotope of each element, and 1% lower by relaxation times, which treat every collision as resisting the flow. Tunnelling between modes gives 50% of it, or 0.82 W/(m K), which is left out of the shares of the heat above. Our own correction for the longest sound waves, which phono3py's mesh samples poorly, gives 3% of the conductivity. In grains of 100 nm, whose walls scatter every phonon, it is 1.60 W/(m K), or 98% as much. That includes 0.82 W/(m K) of tunnelling, which was calculated again with the walls' scattering added to the modes' widths. Of the heat in those grains, tunnelling aside, half is carried below 155 cm⁻¹ and nine tenths below 581, and the lowest three branches carry 41%. With tunnelling, the conductivity within such a grain is 1.43 W/(m K) along a, 2.29 along b and 1.15 along c. Tunnelling isn't calculated again for the mean values without four-phonon scattering and with one isotope of each element, but is held at 0.82 W/(m K).", "By the fitted force constants, the lowest optical mode at Γ is 56 cm⁻¹, moving the atoms mostly along b, with 91% of its kinetic energy on F (89% on F1); and the lowest mode of the waves that double the cell, at q = (0, 0, 1/2), is 35 cm⁻¹, moving the atoms mostly along b, with 55% of its kinetic energy on Mg (31% on Mg2 and 24% on Mg1) and 37% on F (20% on F2 and 16% on F3). Under 40 cm⁻¹ the fit can be off by tens of cm⁻¹, and can hide a weak instability. A mode can be low because its atoms are heavy, so these shares needn't show which atom is held most loosely.", "At 600 K its phonons are strongly damped. Heat then also shifts their frequencies, which is left out, and can change the value by a third or more.", "A separate calculation of its harmonic spectrum, by frozen waves, found no imaginary mode at its own wavevectors."]}, "run_times": {"this_property": ["Drawing of randomly displaced supercells: 1 s on 4 vCPUs (AMD EPYC).", "r²SCAN single point, 144 runs: from 7 s (30 atoms, 2×2×2 k-mesh) to 39 s (50 atoms, 2×2×2 k-mesh) on 4 vCPUs (Intel Xeon), summing to 39 min.", "r²SCAN single point, 2 runs (50 atoms, 12 k-points): 11 to 12 s each on 16 vCPUs (Intel Xeon).", "r²SCAN DFPT permittivity and Born charges with their ground state (10 atoms, 135 k-points, further k-points of its own for the field's response): 45 s on 16 vCPUs (Intel Xeon).", "phono3py and FourPhonon, phonon Boltzmann transport with three-phonon scattering and randomly sampled four-phonon processes, after a fit of force constants to given forces (10 atoms, 918 three-phonon q-points): 4.8 min on 16 vCPUs (AMD EPYC).", "Together these used 4.2 vCPU-hours."]}}